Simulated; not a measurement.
{"formula": "SnSbTe3", "space_group": "P2_1/m", "property": "Mössbauer parameters", "of": {"nucleus": "119Sn"}, "method": {"name": "r²SCAN+rVV10", "program": "dft", "known_error": "In our tests its isomer shifts missed 27 measured ones by 0.12 mm/s on average, and its splittings were typically a quarter off, and too large for tin(II)."}, "notes": ["The parameters are for atoms at rest. Velocities are for the γ ray of 23.87 keV. The splitting has the sign of eQVzz, for the excited level's tabulated quadrupole moment Q of −132 mb (Stone, IAEA, INDC(NDS)-0833, 2021).", "The isomer shift is against CaSnO₃ or SnO₂, from the density at the nucleus by a straight line that is fitted to the measured shifts of 27 sites. How well it ranks similar crystals hasn't been tested.", "Spin–orbit coupling is left out, which can move the gradients at and beside Sn, Sb and Te. In our tests it moved some heavy elements' by next to nothing, and Bi's in Bi₂Se₃ by over half."], "structure": {"cell": {"a": 7.295, "b": 4.27, "c": 10.387, "beta": 90.48}, "sites": [["Sn", "2e", 0.0859, 0.25, 0.1882], ["Sb", "2e", 0.41, 0.25, 0.807], ["Te", "2e", 0.0747, 0.25, 0.6462], ["Te", "2e", 0.4241, 0.25, 0.3543], ["Te", "2e", 0.749, 0.25, 0.9994]], "relaxed_in": "r²SCAN+rVV10", "starting_structure": "a calculated one from the Alexandria database"}, "values": {"sites": {"Sn": {"isomer_shift_mm_per_s": 2.74, "quadrupole_splitting_mm_per_s": 0.03}}}, "ground_state": {"method": "r²SCAN+rVV10", "program": "dft", "energy_above_hull_meV_per_atom": 8, "magnetic_order": "none"}, "notes_on_the_results": {"notes": ["At Sn, a coarser mesh of k-points changes the quadrupole splitting by 0.01 mm/s.", "So its gradient, in 10²¹ V/m², isn't given as a value: Vzz = −0.35 along b and η = 0.82.", "By Löwdin's projections, Sn's valence shell holds 1.68 s and 2.16 p electrons, of which the p orbital along the axis of Vzz holds 0.72 electrons, and the two across it 0.72 each on average. These counts move charge from anions to cations, so they compare only between sites with like neighbours, and to about 0.03 electron. In our tests an imbalance of under 0.2 electron followed the gradient poorly. In a few test crystals an s electron was worth about +3.6 mm/s of shift, and a p electron −0.4."]}, "run_times": {"this_property": ["r²SCAN+rVV10 single point with electric field gradients, 2 runs (10 atoms): 27 s (600 k-points) and 57 s (1,260 k-points) on 16 vCPUs (AMD EPYC).", "r²SCAN+rVV10 single point (10 atoms, 270 k-points): 20 s on 16 vCPUs (AMD EPYC).", "Together these used 28 vCPU-minutes."]}}